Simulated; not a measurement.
{"formula": "ErNi4B", "space_group": "P6/mmm", "property": "surface energy and work function", "of": {"face": "(0 0 0 1)", "terminations": ["ErNi2, with 3 Ni at 2.00 Å beneath it as cut", "3 Ni, with ErB2 at 1.44 Å beneath it as cut"]}, "method": {"name": "r²SCAN on a slab", "program": "our DFT code", "known_error": "In our r²SCAN tests, work functions were 0.2 eV too low on average and up to 0.7 (37 faces of 16 crystals), and five elements' mean surface energies within 21% of measurement; compounds' are untested."}, "notes": ["The slab has no spin, so any moment that Ni would take up at the face is left out.", "The surface stress is rough: in our test on one face of a metal, it went from 0.8 to 1.9 N/m with the mesh and the thickness.", "The cut breaks 28.8 Er–Ni (3.17 Å), 28.8 Ni–Ni (2.45 Å) and 4.8 Er–Er (3.44 Å) bonds per nm², for the two new faces together.", "The slab's two sides differ, so its energy and stress are their means, and any pair of numbers is in the order of the terminations.", "The slab is bare and stoichiometric. A learned potential (PET-OMat) chose its cut and starting positions, from which r²SCAN relaxed it, with its middle held. A reconstruction may have been missed, and no other thickness was tried.", "The remaining notes are on the crystal's structure and ground state.", "Er is calculated as trivalent, with its 4f electrons held in the core, so their moment and levels are left out. Its PAW file is pslibrary's, regenerated with an added f projector that was set by agreement with VASP."], "values": {"mean_surface_energy_J_per_m2": 2.1, "work_function_eV": [4.34, 4.88], "mean_tensile_surface_stress_averaged_over_directions_N_per_m": 1.4, "outer_atoms_move_out_from_slab_middle_A": [{"Er": -0.05, "Ni": -0.02}, {"Ni": -0.05}]}, "structure": {"cell": {"a": 4.905, "c": 6.877}, "sites": [["Er", "1a", 0, 0, 0], ["Er", "1b", 0, 0, 0.5], ["Ni", "2c", "1/3", "2/3", 0], ["Ni", "6i", 0.5, 0, 0.2911], ["B", "2d", "1/3", "2/3", 0.5]], "relaxed_in": "r²SCAN", "starting_structure": "a calculated one from the Materials Project", "slab": {"atoms": 24, "thickness_A": 13.8, "surface_cell": {"a": 4.9, "b": 4.9, "gamma": 120.0}}}, "ground_state": {"method": "r²SCAN", "program": "our DFT code", "energy_above_hull_meV_per_atom": 0, "magnetic_order_without_4f_moments": "none"}, "run_times": {"this_property": ["The learned potential PET-OMat, first guess at the structure, which DFT may not use (12 atoms): 15 s on 4 vCPUs (AMD EPYC).", "The learned potential PET-OMat, screening and relaxations of candidate slabs, 3 runs (at most 112 atoms): from 48 s (1 face) to 2.0 min (12 faces) on 16 vCPUs (AMD EPYC), summing to 4.4 min.", "Our DFT code, r²SCAN relaxation in a fixed cell, 4 runs (cell with vacuum): from 22 s (24 atoms, 64 k-points, 4 steps) to 2.4 min (72 atoms, 20 k-points, 5 steps) on 16 vCPUs, summing to 5.5 min.", "Our DFT code, r²SCAN single point, 6 runs: from 23 s (24 atoms, 144 k-points, cell with vacuum) to 3.4 min (72 atoms, 42 k-points, cell with vacuum) on 16 vCPUs (Intel Xeon), summing to 14 min.", "Our DFT code, r²SCAN single point, 2 runs (12 atoms): 56 s (1,440 k-points) and 4.4 min (1,512 k-points) on 4 vCPUs (Intel Xeon).", "Together these used 6.6 vCPU-hours.", "These runs were for 4 cuts of its faces together."]}}